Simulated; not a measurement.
{"material": "amorphous Al₀.₉Zn₀.₁O₁.₄₅ on 4H-SiC", "family": "amorphous insulators on GaN and silicon carbide", "design": {"channel": "4H-SiC", "host": "Al", "guest": "Zn", "share": 0.1, "nitrogen": 0}, "what": "one cell of amorphous Al₀.₉Zn₀.₁O₁.₄₅", "formula": "Al46Zn5O74", "method": "Quenched from the melt with the learned potential PET-MAD, which also gave the vibrations, and relaxed with its cell in r²SCAN (our DFT code). The gap with vibrations is from one snapshot, so its difference from the gap at rest is noisy. A gap is at Γ. It passes over one filled level for every 20 anions, and up to as many empty ones that are spread over fewer than ten atoms. Our DFT code is version 0.2.0, and VASP is version 6.6.1, in our patched build r10. PET-MAD gives forces in two ways, as the gradient of its energy and by a quicker direct prediction, which needn't agree with it. This cell was quenched with the gradient, and the glasses in the method's own check against measurements with the direct forces. The optical permittivity is from r²SCAN in VASP.", "check_against_measurements": {"summary": "Barriers for holes were compared with 18 photoemission values from three groups, mostly of simple oxides on GaN. A change of insulator within one group's values was 0.63 eV off, against 1.03 eV for predicting no change, but among the metal oxides alone it was hardly better than predicting no change. Barriers for electrons failed the same check (1.6 eV off, no better than no change), and oxynitrides, the interface's own dipole and the other properties are unchecked.", "properties": {"barrier for holes": {"bar": "missed, with an error in a change of 0.63 eV, where 0.5 was allowed and predicting no change gives 1.03", "least_change_taken_as_resolved": "0.65 eV"}}, "failed": {"barrier for electrons": "an error in a change of 1.63 eV, against a bar of 0.50 and 1.60 for predicting no change"}}, "known_limit": "Against 12 measured cases on GaN and SiC, ten of this method's conduction edges were within about 0.8 eV, as often high as low. MgO's was about 3 eV too low, and that of an oxide of Al and Ti 1.5 eV too high. So a change in the barrier for electrons between insulators was no better than predicting none.", "caveats": ["By our own rule, a cell is partly crystallised if its cations' strongest Bragg peak is over half a perfect crystal's. Glassy ones have 0.15 to 0.4 of it, and some lie between.", "The hybrid's gaps of these glasses can miss those of real films by about 2 eV either way. Silica's is 9.9 eV against a measured 8.9 (Afanas'ev and Stesmans, 2000), and MgO's barriers on GaN are 2.3 eV for holes and 0.1 for electrons, against a measured 1.2 and 2.8 (Supardan and colleagues, 2019)."], "quench_ps": 14.1, "partly_crystallised": false, "density_g_cm3": 3.218, "optical_permittivity_zz": 2.786, "gap_ev": {"r2scan": 4.126, "hse06": 5.272, "dielectric_dependent_pbe0": 7.125, "dielectric_dependent_pbe0_with_vibrations": 6.843}, "cations": {"Al": {"anions_around": 4.37, "median_bond_angstrom": 1.793}, "Zn": {"anions_around": 4.2, "median_bond_angstrom": 2.013}}, "largest_force_left_ev_angstrom": 0.049, "structure_from_learned_potential": {"lattice_angstrom": [[11.219, 0.0, 0.0], [0.0, 11.219, 0.0], [0.0, 0.0, 11.219]], "sites_fractional": [["O", 0.1265, 0.4018, 0.8973], ["O", 0.2542, 0.5909, 0.5246], ["O", 0.6674, 0.6103, 0.6804], ["O", 0.4944, 0.3054, 0.0746], ["Al", 0.0211, 0.3004, 0.1974], ["O", 0.303, 0.1887, 0.8131], ["Al", 0.1079, 0.0511, 0.7413], ["O", 0.6081, 0.1139, 0.1737], ["Al", 0.189, 0.2994, 0.7927], ["O", 0.0765, 0.4686, 0.4208], ["O", 0.9011, 0.3638, 0.2795], ["O", 0.9387, 0.1388, 0.424], ["Al", 0.6296, 0.366, 0.4089], ["O", 0.1107, 0.7901, 0.9263], ["Al", 0.9169, 0.0953, 0.0493], ["O", 0.4482, 0.6634, 0.9234], ["Al", 0.4022, 0.5303, 0.4515], ["Al", 0.1428, 0.6115, 0.4107], ["Al", 0.3373, 0.0274, 0.8624], ["Al", 0.0833, 0.115, 0.3899], ["Al", 0.1909, 0.4016, 0.0411], ["Zn", 0.9975, 0.5053, 0.8374], ["Al", 0.8093, 0.1592, 0.5011], ["Al", 0.5634, 0.5507, 0.2132], ["O", 0.1129, 0.9579, 0.417], ["Al", 0.3575, 0.241, 0.4038], ["Al", 0.611, 0.3901, 0.0041], ["O", 0.3311, 0.8681, 0.9108], ["Al", 0.1981, 0.5493, 0.6674], ["O", 0.5172, 0.2739, 0.3521], ["O", 0.607, 0.537, 0.0604], ["Al", 0.4979, 0.2174, 0.2064], ["O", 0.3689, 0.3825, 0.8811], ["O", 0.9289, 0.8101, 0.2755], ["Zn", 0.9367, 0.8146, 0.9222], ["O", 0.9876, 0.3307, 0.5625], ["Al", 0.5672, 0.8379, 0.2143], ["Al", 0.9455, 0.633, 0.5712], ["O", 0.3228, 0.8774, 0.4804], ["O", 0.5044, 0.7913, 0.7249], ["O", 0.2064, 0.6753, 0.2852], ["O", 0.8898, 0.3618, 0.8135], ["Al", 0.1941, 0.9231, 0.5654], ["Al", 0.8978, 0.8885, 0.6596], ["O", 0.5443, 0.9151, 0.5426], ["O", 0.8741, 0.9014, 0.5016], ["O", 0.0419, 0.7182, 0.4751], ["O", 0.2476, 0.2498, 0.0487], ["O", 0.0629, 0.2004, 0.7581], ["O", 0.8784, 0.7309, 0.6777], ["O", 0.2058, 0.389, 0.6624], ["Al", 0.7815, 0.0505, 0.7936], ["Al", 0.62, 0.6287, 0.5314], ["O", 0.7633, 0.3089, 0.4675], ["O", 0.9666, 0.245, 0.0571], ["O", 0.8207, 0.5899, 0.1592], ["O", 0.8153, 0.799, 0.0446], ["O", 0.8764, 0.6123, 0.8982], ["O", 0.2898, 0.5264, 0.0477], ["Al", 0.7136, 0.0517, 0.2691], ["O", 0.4604, 0.9208, 0.2961], ["Al", 0.3063, 0.6078, 0.1844], ["Al", 0.3751, 0.1426, 0.6514], ["Al", 0.4413, 0.9746, 0.4405], ["O", 0.2284, 0.0635, 0.6373], ["Al", 0.8561, 0.2929, 0.9477], ["Zn", 0.5813, 0.0327, 0.0068], ["O", 0.3514, 0.1732, 0.2527], ["Al", 0.5478, 0.6548, 0.7938], ["O", 0.1901, 0.2166, 0.4453], ["O", 0.7066, 0.0579, 0.428], ["O", 0.6392, 0.0107, 0.8461], ["O", 0.8995, 0.9449, 0.8097], ["O", 0.4342, 0.0191, 0.7333], ["O", 0.6101, 0.6924, 0.2453], ["O", 0.2249, 0.9756, 0.1322], ["Zn", 0.2931, 0.8558, 0.2553], ["O", 0.7285, 0.9348, 0.6609], ["Al", 0.9123, 0.4045, 0.4414], ["Al", 0.7567, 0.6509, 0.022], ["Al", 0.2334, 0.1333, 0.1585], ["Al", 0.3556, 0.5413, 0.8938], ["O", 0.8528, 0.5469, 0.4787], ["O", 0.826, 0.139, 0.9241], ["O", 0.5501, 0.8714, 0.0617], ["Al", 0.4051, 0.7918, 0.5951], ["Al", 0.4889, 0.3782, 0.7603], ["O", 0.1099, 0.4192, 0.1668], ["Al", 0.4311, 0.7917, 0.0056], ["O", 0.7621, 0.3613, 0.0528], ["O", 0.6742, 0.6924, 0.8859], ["Al", 0.9354, 0.2691, 0.6949], ["O", 0.9918, 0.9583, 0.0505], ["O", 0.4559, 0.5316, 0.7497], ["O", 0.0541, 0.931, 0.6512], ["Al", 0.3828, 0.2459, 0.9623], ["Al", 0.9902, 0.8554, 0.4091], ["O", 0.8429, 0.0538, 0.1795], ["Al", 0.5715, 0.9372, 0.7173], ["O", 0.4575, 0.2751, 0.6531], ["O", 0.2415, 0.6128, 0.8062], ["Al", 0.7814, 0.6569, 0.777], ["O", 0.7097, 0.8964, 0.2514], ["O", 0.3212, 0.3898, 0.4479], ["Zn", 0.7837, 0.6936, 0.3104], ["O", 0.172, 0.017, 0.8807], ["Al", 0.8575, 0.8897, 0.1635], ["O", 0.2591, 0.8112, 0.6747], ["O", 0.3668, 0.7454, 0.1391], ["O", 0.6634, 0.4389, 0.2707], ["Al", 0.1413, 0.9251, 0.0062], ["O", 0.4648, 0.6707, 0.516], ["O", 0.8287, 0.1524, 0.6656], ["Al", 0.2312, 0.7712, 0.8247], ["Al", 0.7082, 0.9012, 0.501], ["O", 0.0971, 0.1641, 0.2362], ["O", 0.4037, 0.1157, 0.4909], ["O", 0.0425, 0.5663, 0.6756], ["Al", 0.1615, 0.3602, 0.5063], ["O", 0.5631, 0.487, 0.4794], ["O", 0.4175, 0.54, 0.2787], ["O", 0.6087, 0.3546, 0.8562], ["O", 0.4194, 0.0938, 0.9818], ["O", 0.7037, 0.7438, 0.463], ["Al", 0.7973, 0.4402, 0.1884]]}, "structure_after_r2scan": {"lattice_angstrom": [[11.478, -0.224, -0.167], [-0.224, 11.27, -0.043], [-0.167, -0.043, 10.984]], "sites_fractional": [["O", 0.1174, 0.4024, 0.8987], ["O", 0.2474, 0.6195, 0.5549], ["O", 0.6589, 0.6141, 0.6786], ["O", 0.4912, 0.315, 0.086], ["Al", 0.0275, 0.3, 0.2029], ["O", 0.3119, 0.1895, 0.8044], ["Al", 0.1107, 0.0526, 0.7403], ["O", 0.6087, 0.1255, 0.1776], ["Al", 0.1968, 0.3052, 0.7988], ["O", 0.0879, 0.4753, 0.4337], ["O", 0.9102, 0.3694, 0.2765], ["O", 0.9517, 0.146, 0.4205], ["Al", 0.6434, 0.3708, 0.4056], ["O", 0.1099, 0.7955, 0.9385], ["Al", 0.9141, 0.0895, 0.0523], ["O", 0.4548, 0.6664, 0.9263], ["Al", 0.4308, 0.5213, 0.423], ["Al", 0.1513, 0.6216, 0.4219], ["Al", 0.343, 0.0268, 0.8608], ["Al", 0.0936, 0.1195, 0.3961], ["Al", 0.1965, 0.3981, 0.0398], ["Zn", 0.9847, 0.5006, 0.8476], ["Al", 0.827, 0.1694, 0.4992], ["Al", 0.5756, 0.546, 0.1932], ["O", 0.1133, 0.9609, 0.4174], ["Al", 0.3712, 0.2454, 0.4231], ["Al", 0.6064, 0.3776, 0.9989], ["O", 0.3349, 0.869, 0.9124], ["Al", 0.1826, 0.5524, 0.6828], ["O", 0.5228, 0.2788, 0.3657], ["O", 0.6165, 0.5291, 0.0388], ["Al", 0.498, 0.2212, 0.2149], ["O", 0.3385, 0.3862, 0.8713], ["O", 0.9178, 0.8049, 0.2806], ["Zn", 0.9398, 0.8308, 0.9383], ["O", 0.9754, 0.3333, 0.5691], ["Al", 0.5625, 0.8316, 0.2197], ["Al", 0.95, 0.6388, 0.5731], ["O", 0.3174, 0.8641, 0.4878], ["O", 0.4869, 0.7806, 0.7061], ["O", 0.2245, 0.6671, 0.2942], ["O", 0.8854, 0.3515, 0.8181], ["Al", 0.189, 0.9168, 0.568], ["Al", 0.8959, 0.8882, 0.6601], ["O", 0.5598, 0.9294, 0.5354], ["O", 0.8745, 0.9028, 0.4985], ["O", 0.0474, 0.7257, 0.4774], ["O", 0.2545, 0.249, 0.0412], ["O", 0.0713, 0.2009, 0.76], ["O", 0.8771, 0.7297, 0.6756], ["O", 0.2055, 0.3983, 0.6639], ["Al", 0.7775, 0.0381, 0.7887], ["Al", 0.6107, 0.6417, 0.5297], ["O", 0.7731, 0.3141, 0.4601], ["O", 0.9587, 0.2422, 0.0659], ["O", 0.8217, 0.584, 0.1561], ["O", 0.8147, 0.7979, 0.0487], ["O", 0.8602, 0.6009, 0.896], ["O", 0.2945, 0.5255, 0.0474], ["Al", 0.7114, 0.0585, 0.2698], ["O", 0.458, 0.9103, 0.3006], ["Al", 0.3149, 0.607, 0.1847], ["Al", 0.366, 0.1343, 0.646], ["Al", 0.4377, 0.9603, 0.4483], ["O", 0.2238, 0.0593, 0.6333], ["Al", 0.8533, 0.2812, 0.9514], ["Zn", 0.5805, 0.0365, 0.0007], ["O", 0.3545, 0.1839, 0.2606], ["Al", 0.5457, 0.6596, 0.7922], ["O", 0.2013, 0.2243, 0.4565], ["O", 0.722, 0.0686, 0.429], ["O", 0.6343, 0.0038, 0.8374], ["O", 0.8985, 0.9438, 0.8134], ["O", 0.4322, 0.017, 0.7281], ["O", 0.6199, 0.6897, 0.2262], ["O", 0.2321, 0.9831, 0.1377], ["Zn", 0.2968, 0.8581, 0.248], ["O", 0.7334, 0.9249, 0.6614], ["Al", 0.9202, 0.4095, 0.4424], ["Al", 0.756, 0.6481, 0.0181], ["Al", 0.2384, 0.1425, 0.1621], ["Al", 0.3563, 0.546, 0.8956], ["O", 0.8656, 0.5555, 0.463], ["O", 0.8202, 0.1293, 0.9256], ["O", 0.5516, 0.8783, 0.0662], ["Al", 0.3598, 0.7455, 0.5921], ["Al", 0.4532, 0.3728, 0.7476], ["O", 0.1242, 0.4124, 0.1711], ["Al", 0.4347, 0.7956, 0.0049], ["O", 0.7549, 0.351, 0.0443], ["O", 0.6744, 0.7046, 0.8822], ["Al", 0.9415, 0.2642, 0.7024], ["O", 0.0052, 0.9744, 0.0453], ["O", 0.4555, 0.5281, 0.7549], ["O", 0.0495, 0.931, 0.6525], ["Al", 0.3947, 0.2512, 0.9548], ["Al", 0.989, 0.8596, 0.411], ["O", 0.8342, 0.0407, 0.1759], ["Al", 0.5615, 0.9304, 0.703], ["O", 0.4261, 0.2814, 0.621], ["O", 0.2415, 0.6194, 0.8174], ["Al", 0.7762, 0.663, 0.7744], ["O", 0.6972, 0.9014, 0.2693], ["O", 0.3278, 0.405, 0.4387], ["Zn", 0.7938, 0.6722, 0.3248], ["O", 0.1834, 0.0167, 0.8778], ["Al", 0.8284, 0.8798, 0.1815], ["O", 0.2403, 0.8116, 0.6832], ["O", 0.3711, 0.746, 0.1384], ["O", 0.6683, 0.4345, 0.2596], ["Al", 0.1449, 0.9365, 0.0092], ["O", 0.457, 0.6613, 0.4986], ["O", 0.8354, 0.1468, 0.6654], ["Al", 0.2229, 0.7757, 0.8351], ["Al", 0.7124, 0.9075, 0.4933], ["O", 0.1059, 0.1681, 0.2392], ["O", 0.3973, 0.1018, 0.4867], ["O", 0.033, 0.5676, 0.6861], ["Al", 0.1836, 0.3714, 0.5025], ["O", 0.5801, 0.4939, 0.4691], ["O", 0.4347, 0.5353, 0.2596], ["O", 0.5457, 0.3154, 0.8639], ["O", 0.425, 0.099, 0.9819], ["O", 0.6995, 0.7464, 0.4594], ["Al", 0.8016, 0.4341, 0.1823]]}, "run_times": ["r²SCAN and HSE06 on the channel's crystal in our DFT code (8 atoms): 8 s on 16 vCPUs (Intel Xeon).", "melt and quench of the insulator on the channel with PET-MAD, 10 runs (300 atoms): 976 to 2,185 s each on 16 vCPUs (AMD EPYC).", "r²SCAN relaxation of the stack in our DFT code, 10 runs (396 atoms): 149 to 284 s each on 16 vCPUs (AMD EPYC, Intel Xeon).", "melt, quench and vibrations of the glass with PET-MAD, on its energy's gradient, 6 runs (125 atoms): 4,056 to 4,345 s each on 4 vCPUs (AMD EPYC).", "r²SCAN relaxation of the glass in our DFT code, 6 runs (125 atoms): 143 to 353 s each on 16 vCPUs (AMD EPYC, Intel Xeon).", "levels of the glass in our DFT code, once with HSE06 and twice with dielectric-dependent PBE0, 6 runs (125 atoms): 136 to 232 s each on 16 vCPUs (AMD EPYC, Intel Xeon)."]}